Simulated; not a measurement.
{"formula": "BaAuGe2", "space_group": "Cmcm", "property": "optical response and colour of a metal", "method": {"name": "r²SCAN", "program": "dft", "known_error": "In our tests on 21 metals, its reflectance near 633 nm missed the measured one by 4 percentage points in the median, but by 19 to 28 in copper, TiN and AuAl₂, and in an earlier test by 38 in VN."}, "notes": ["The spectrum is that of independent particles, without local fields or spin–orbit coupling. The free electrons' damping isn't calculated, but taken as 0.1 eV. The transitions between bands are smeared by 0.1 eV, and their lifetimes, which would smooth peaks and dips, are left out.", "A reflectance is a flat surface's at normal incidence, and the colour is that of its mirror reflection in daylight. They and ε are means over polarisations. The film is free-standing and has that mean ε, and the sunlight is AM1.5G. The sphere is far smaller than the wavelength, and a value for a range is a mean over photon energy. The dip is the lowest clear local minimum from 390 to 750 nm, and its place is only rough.", "r²SCAN puts the filled d bands of Au too high, so any transitions from them begin too low, in a true metal by some tenths of an eV.", "The lowest plasmon is taken as the first energy at which ε₁ rises through zero with an ε₂ under 2, or under 5 if that zero is sharp. The strongest peak of energy loss can lie far higher. Over 8 eV ε₁ often grazes zero, so the plasmon can be many eV wide, and another zero could have counted. Its energy hasn't been tested against measurement."], "caution": "The crystal's structure or ground state is in some doubt; see the notes after the results.", "structure": {"cell": {"a": 4.394, "b": 12.763, "c": 7.514}, "sites": [["Ba", "4c", 0, 0.1614, 0.25], ["Au", "4c", 0, 0.8955, 0.25], ["Ge", "8f", 0, 0.41, 0.069]], "relaxed_in": "r²SCAN", "starting_structure": "a guess, made by putting other elements into another crystal's structure, and relaxing or resizing it with learned potentials"}, "values": {"unscreened_plasma_energy_of_free_electrons_eV": 3.13, "least_unscreened_plasma_energy_over_polarisations_eV": 1.02, "polarisation_of_plasmon_and_onset": "along a", "lowest_plasmon_eV": 11.67, "interband_onset_eV": null, "reflectance_percent": {"450 nm": 35, "550 nm": 44, "633 nm": 42, "650 nm": 43}, "permittivity_at_633_nm": {"ε1": 4.7, "ε2": 13}, "dip_in_reflectance": {"wavelength_nm": 420, "reflectance_percent": 34}, "interband_ε2": {"0.5 eV": 4.4, "0.75 eV": 8.0, "1 eV": 11, "1.25 eV": 18, "1.5 eV": 22, "2 eV": 13, "3 eV": 8.9, "5 eV": 10}, "colour_CIELAB": {"L*": 71, "a*": -5, "b*": 8, "C*": 9}, "sunlight_absorbed_by_an_opaque_piece_percent": 55, "daylight_through_a_10_nm_film_percent": 33, "width_of_hyperbolic_range_eV": 0.45, "absorption_of_a_small_sphere_in_water_um2_per_um3": {"400 to 700 nm": 16, "700 to 1350 nm": 5.3}, "mean_interband_ε2_from_800_to_2500_nm": 13}, "ground_state": {"method": "r²SCAN", "program": "dft", "energy_above_hull_meV_per_atom": 9, "magnetic_order": "none"}, "notes_on_the_results": {"notes": ["The free electrons' plasma energy is 3.13 eV (4.7 along a, 1.0 along b and 2.4 along c). The plasmon is given for light polarised along a, where the crystal conducts best. That polarisation's ε₁ first rises through zero at 0.99 eV, but with an ε₂ of 14 that is too damped to count as a plasmon. The lowest zero that is sharp, or has little loss, is the plasmon at 11.67 eV.", "Up to 8 eV, the mean ε₂ of the transitions between bands has local peaks of 22 at 1.5 eV and 14 at 3.5 eV. For light polarised along a, the ε₂ of the transitions between bands is already over 1 at 0.3 eV, the lowest energy that is looked at, so no onset is given. A clear window, in which it stays under 1 just above the plasmon, is looked for only where the plasmon lies under 5 eV.", "At 633 nm, depending on the polarisation, it reflects 43% along a, 37% along b and 47% along c, a contrast of 10 points.", "Between 0.5 and 5 eV, a small sphere of it in water absorbs with its most prominent peak at 2.69 eV, where its cross-section for each volume is 21 μm² per μm³ and ε is 0.58 + 10i for the polarisation that absorbs most. By 5 eV that cross-section has risen further, to 52. The sphere's plasmon needs ε₁ near −3.5 and a small ε₂.", "From 0.3 eV, the lowest energy that is looked at, to 0.75 eV the crystal is hyperbolic: ε₁ is negative for one polarisation and positive for another, and in both larger in size than ε₂. The loss matters least at 0.52 eV, where ε is −57 + 18i along a, 15 + 4.8i along b and 6.0 + 10i along c. Its upper end is set by the negative ε₁, and just beyond it ε is −13 + 14i along a.", "The remaining notes are on the crystal's structure and ground state.", "Learned potentials relaxed some other structures of this formula and put them higher, and DFT didn't calculate them, so one may still be lower."]}, "run_times": {"this_property": ["r²SCAN single point with independent-particle optics (8 atoms, 300 k-points, 127 bands, k·p interpolation between the k-points): 4.8 min on 4 vCPUs (Intel Xeon)."]}}